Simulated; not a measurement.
{"material": "amorphous SiO₂/largely crystalline HfO₂ with an oxide layer of 50% Ca and 50% U", "family": "dipole layers between amorphous silica and largely crystalline hafnia", "design": {"dopant": "U", "codopant": "Ca", "share": 50}, "added_cations_1e14_per_cm2": {"Ca": 3.63, "U": 3.63}, "method": "Learned potentials made this structure. NEP89 quenched the two films, and PET-MAD relaxed them, and then, with every mass set to 25 u, melted the middle of the stack at 5000 K, held it at 3200 K for 4.5 ps, cooled it to 1400 K in 9 ps and then to 100 K, and relaxed it. r²SCAN at 500 eV (PAW, Γ point, dipole correction) then relaxed it for up to 12 steps, towards 0.12 eV/Å. Atoms tagged 0 stayed where the potentials put them, and those tagged 2 moved as one body. The undoped stacks' and crystalline oxides' values were calculated beforehand in the DFT code, with the same PAW files. A threshold shift is the vacuum step of a blank, which is the same stack with a layer of HfO₂, less this stack's.", "check_against_measurements": "This method missed its check: for six elements, differences between mean shifts were 0.32 V off, where 0.25 was allowed and predicting no change gives 0.44. That supports a large change's direction, and not its size. The other quantities are unchecked. No measured shift was compared for Ca. No measured shift was compared for U.", "limits": "There is no silicon channel, gate metal or fixed charge, and the layer was put at the interface by hand. The potentials have no explicit long-range electrostatics. PET-MAD's energies favour large dipoles more than r²SCAN's do, so it probably exaggerates differences between layers. The slab's free faces can set its gap. The melt's height is fixed by an assumed volume for each oxide, which the added thickness mostly repeats.", "note": "This is one small glass. Its step scatters from glass to glass by 0.6 to 1.2 V, depending on the layer, so only the mean of many is a prediction. A state's shares are as the DFT code divides it among the atoms, and another division would give other shares.", "zero_of_the_shifts": "The blank only adds HfO₂ to HfO₂, which should shift nothing, yet its vacuum step lies 0.26 ± 0.05 V from that of the stack with no layer, for an unknown cause. So the zero of these shifts is unsure by about that much, and those from the blank were mostly more negative than the measured ones.", "threshold_shift_of_all_cells_V": {"mean": -0.321, "standard_error": 0.074, "cells": 124, "mean_from_the_stack_with_no_layer": -0.041}, "r2SCAN": {"vacuum_step_hafnia_less_silica_eV": -0.891, "slab_gap_eV": 1.721, "highest_filled_state_shares": {"O": 0.93, "Si": 0.05, "Hf": 0.0, "Ca": 0.01, "U": 0.02}, "lowest_empty_state_shares": {"O": 0.1, "Si": 0.0, "Hf": 0.0, "Ca": 0.0, "U": 0.89}, "threshold_shift_V": -0.628, "largest_force_left_eV_per_angstrom": 0.079, "dopants": {"Ca": {"effective_coordination_number": 4.8, "oxygen_bond_angstrom": 2.333, "share_of_its_oxygens_on_Si": 0.76, "share_of_its_oxygens_on_Hf": 0.18}, "U": {"effective_coordination_number": 4.61, "oxygen_bond_angstrom": 2.024, "share_of_its_oxygens_on_Si": 0.19, "share_of_its_oxygens_on_Hf": 0.67}}, "Si_O_Si_bridges": 40, "oxygens_on_one_Si": 15, "O_O_bonds": 0}, "structure_from_the_learned_potentials": {"cell_angstrom": [10.5, 10.5, 30.0], "elements": "O Si O Si O O O Si O O Si Si O O Si Si O Si O Si O O O O O O Si O O Si Si O Si O O O O O O O O O Si O Si Si Si Si O O O O O O O O Si Si O O O O Si Si O O Si O O O O Si O O Hf O Hf O O O O O O O Hf Hf O Hf O O O O O O O O O O O Hf O Hf O O O Hf Hf O Hf O Hf O O O O Hf O O O O O Hf Hf Hf O Hf O Hf O O O O O Hf Hf O Hf Hf Hf O Hf O Hf O O O O Ca O O U O O Ca O O U U U Ca O O O O O O O Ca", "tags": "100110101110011100010110001110011100100000011001011110001000101100111110121121111111111222122111222222212111222122212121222111112221211222211122111111111111111111111111", "positions_angstrom": [[5.604, 8.988, 13.207], [8.084, 5.656, 6.758], [2.458, 1.23, 7.954], [1.897, 3.19, 14.137], [4.102, 6.091, 10.052], [4.621, 7.228, 5.663], [2.445, 2.926, 10.016], [8.967, 0.831, 7.342], [4.099, 6.94, 12.44], [5.806, 8.139, 10.624], [2.964, 3.292, 11.491], [7.81, 8.662, 6.96], [7.625, 8.585, 8.593], [8.382, 6.421, 10.847], [3.122, 6.29, 11.318], [6.655, 9.243, 9.794], [8.011, 5.58, 8.386], [2.859, 3.557, 5.925], [8.404, 7.239, 6.431], [0.678, 7.256, 15.44], [5.014, 1.647, 7.401], [2.067, 7.058, 14.583], [7.02, 2.127, 12.015], [6.356, 9.006, 6.328], [0.539, 3.223, 8.123], [4.599, 8.04, 8.126], [6.031, 3.045, 11.141], [9.52, 4.181, 10.157], [6.671, 6.726, 12.742], [5.016, 5.669, 6.077], [3.93, 6.607, 8.553], [7.399, 10.166, 10.959], [1.227, 7.36, 9.376], [2.582, 4.849, 11.759], [9.648, 1.973, 6.394], [4.716, 5.544, 7.655], [1.103, 0.59, 10.802], [10.43, 6.488, 9.11], [6.643, 5.344, 5.993], [5.637, 10.237, 8.916], [2.336, 6.854, 8.31], [2.965, 3.714, 7.537], [6.07, 1.26, 8.548], [6.528, 4.566, 11.18], [5.534, 7.809, 12.21], [10.417, 3.417, 6.604], [4.815, 8.59, 6.597], [7.749, 0.684, 12.252], [9.85, 0.458, 8.637], [9.319, 0.95, 12.269], [7.257, 0.279, 13.781], [2.12, 2.469, 12.601], [1.866, 7.222, 10.88], [3.967, 4.629, 5.33], [7.546, 1.38, 7.901], [0.984, 8.976, 9.202], [6.586, 0.73, 15.239], [3.644, 0.997, 6.812], [3.87, 9.921, 6.382], [9.304, 4.615, 6.373], [4.516, 2.998, 11.705], [1.226, 3.705, 5.622], [9.108, 5.597, 9.62], [7.56, 5.569, 11.98], [8.76, 9.914, 6.555], [3.258, 1.998, 5.565], [0.534, 10.436, 9.547], [6.508, 9.845, 16.08], [5.965, 2.388, 9.673], [4.321, 7.98, 18.562], [9.739, 7.383, 14.732], [2.073, 2.758, 8.489], [8.551, 7.923, 21.014], [3.237, 9.119, 22.848], [4.63, 3.736, 19.345], [9.402, 10.035, 17.437], [1.485, 8.005, 23.134], [1.486, 7.394, 21.047], [2.599, 9.736, 19.853], [9.614, 2.19, 18.704], [8.517, 2.728, 20.978], [0.103, 10.188, 19.742], [4.916, 2.554, 21.033], [3.32, 5.737, 16.807], [3.314, 0.989, 20.587], [3.331, 6.87, 20.235], [2.001, 7.206, 18.616], [10.236, 0.092, 24.236], [8.484, 4.19, 24.662], [4.983, 4.189, 24.67], [0.46, 3.821, 13.93], [8.487, 1.384, 24.611], [1.487, 9.444, 24.66], [1.062, 8.575, 16.4], [10.031, 3.052, 16.194], [10.484, 4.966, 19.212], [10.235, 9.119, 22.847], [8.484, 9.441, 24.662], [4.985, 6.632, 24.613], [3.237, 5.339, 24.238], [10.232, 1.342, 22.652], [3.237, 0.088, 24.239], [1.482, 6.633, 24.605], [0.533, 5.945, 16.421], [1.481, 1.385, 24.609], [10.155, 1.43, 20.552], [10.15, 6.601, 20.416], [5.151, 0.079, 20.226], [6.735, 0.09, 24.239], [3.238, 3.87, 22.848], [8.484, 2.754, 23.136], [8.378, 0.189, 20.785], [6.731, 3.87, 22.849], [3.237, 1.342, 22.656], [4.986, 9.44, 24.666], [8.548, 3.932, 19.039], [6.73, 6.593, 22.657], [5.804, 4.818, 15.07], [6.733, 9.121, 22.846], [1.509, 2.104, 20.993], [10.235, 6.592, 22.652], [8.484, 8.005, 23.136], [6.734, 5.338, 24.24], [3.208, 1.89, 16.837], [1.94, 3.338, 17.29], [8.709, 9.352, 19.308], [7.87, 4.411, 17.209], [6.35, 3.429, 16.29], [1.488, 4.191, 24.662], [3.236, 6.593, 22.655], [4.989, 1.383, 24.615], [5.267, 1.69, 15.428], [8.486, 6.63, 24.606], [1.635, 5.129, 17.889], [6.716, 6.829, 20.528], [10.236, 3.868, 22.847], [4.985, 8.002, 23.137], [1.487, 2.754, 23.135], [10.236, 5.339, 24.235], [5.402, 5.528, 19.862], [6.743, 1.356, 20.437], [2.944, 4.967, 19.628], [4.984, 2.752, 23.139], [6.734, 1.344, 22.655], [10.033, 7.852, 18.897], [4.019, 10.475, 17.356], [3.436, 2.049, 18.974], [9.758, 3.242, 12.06], [7.07, 0.212, 18.603], [4.674, 3.404, 17.329], [9.876, 1.277, 16.629], [7.017, 8.108, 18.912], [5.096, 7.46, 15.529], [0.826, 0.403, 13.088], [6.647, 2.958, 19.123], [8.416, 4.772, 13.049], [3.992, 6.051, 14.988], [5.506, 9.446, 18.152], [1.512, 9.182, 18.247], [9.374, 4.994, 15.093], [7.667, 1.813, 15.883], [3.084, 4.282, 14.422], [10.138, 0.354, 14.963], [1.508, 0.586, 17.472], [2.151, 1.868, 15.052], [8.254, 5.501, 20.281], [4.98, 7.809, 21.076], [7.296, 8.316, 14.561]]}, "structure_after_r2SCAN": {"cell_angstrom": [10.5, 10.5, 30.0], "elements": "O Si O Si O O O Si O O Si Si O O Si Si O Si O Si O O O O O O Si O O Si Si O Si O O O O O O O O O Si O Si Si Si Si O O O O O O O O Si Si O O O O Si Si O O Si O O O O Si O O Hf O Hf O O O O O O O Hf Hf O Hf O O O O O O O O O O O Hf O Hf O O O Hf Hf O Hf O Hf O O O O Hf O O O O O Hf Hf Hf O Hf O Hf O O O O O Hf Hf O Hf Hf Hf O Hf O Hf O O O O Ca O O U O O Ca O O U U U Ca O O O O O O O Ca", "tags": "100110101110011100010110001110011100100000011001011110001000101100111110121121111111111222122111222222212111222122212121222111112221211222211122111111111111111111111111", "positions_angstrom": [[5.558, 8.973, 13.185], [8.084, 5.656, 6.758], [2.458, 1.23, 7.954], [1.8, 3.071, 14.118], [4.076, 6.056, 10.042], [4.621, 7.228, 5.663], [2.451, 2.929, 10.016], [8.967, 0.831, 7.342], [4.067, 6.943, 12.416], [5.785, 8.122, 10.603], [2.958, 3.257, 11.504], [7.81, 8.662, 6.96], [7.625, 8.585, 8.593], [8.367, 6.417, 10.835], [3.101, 6.26, 11.309], [6.64, 9.231, 9.783], [8.011, 5.58, 8.386], [2.859, 3.557, 5.925], [8.404, 7.239, 6.431], [0.581, 7.153, 15.354], [5.014, 1.647, 7.401], [1.958, 6.872, 14.492], [7.047, 2.129, 11.977], [6.356, 9.006, 6.328], [0.539, 3.223, 8.123], [4.599, 8.04, 8.126], [6.013, 3.034, 11.133], [9.508, 4.177, 10.141], [6.638, 6.71, 12.714], [5.016, 5.669, 6.077], [3.93, 6.607, 8.553], [7.376, 10.145, 10.951], [1.224, 7.358, 9.371], [2.611, 4.818, 11.805], [9.648, 1.973, 6.394], [4.716, 5.544, 7.655], [1.06, 0.581, 10.826], [10.43, 6.488, 9.11], [6.643, 5.344, 5.993], [5.637, 10.237, 8.916], [2.336, 6.854, 8.31], [2.965, 3.714, 7.537], [6.07, 1.26, 8.548], [6.48, 4.566, 11.152], [5.504, 7.797, 12.187], [10.417, 3.417, 6.604], [4.815, 8.59, 6.597], [7.715, 0.655, 12.243], [9.85, 0.458, 8.637], [9.286, 0.881, 12.282], [7.16, 0.27, 13.747], [2.099, 2.413, 12.58], [1.843, 7.185, 10.878], [3.967, 4.629, 5.33], [7.546, 1.38, 7.901], [0.984, 8.976, 9.202], [6.462, 0.649, 15.202], [3.644, 0.997, 6.812], [3.87, 9.921, 6.382], [9.304, 4.615, 6.373], [4.509, 2.945, 11.728], [1.226, 3.705, 5.622], [9.108, 5.599, 9.615], [7.526, 5.558, 11.944], [8.76, 9.914, 6.555], [3.258, 1.998, 5.565], [0.508, 10.422, 9.566], [6.395, 9.753, 16.029], [5.941, 2.388, 9.666], [4.291, 7.806, 18.432], [9.64, 7.287, 14.647], [2.073, 2.758, 8.489], [8.431, 7.82, 20.93], [3.116, 9.009, 22.768], [4.49, 3.631, 19.289], [9.383, 9.89, 17.44], [1.364, 7.895, 23.054], [1.358, 7.282, 20.941], [2.556, 9.588, 19.708], [9.513, 2.09, 18.636], [8.401, 2.635, 20.892], [0.007, 10.055, 19.757], [4.79, 2.437, 20.948], [3.201, 5.677, 16.72], [3.174, 0.849, 20.498], [3.215, 6.796, 20.142], [1.91, 7.151, 18.506], [10.115, -0.018, 24.157], [8.363, 4.08, 24.583], [4.862, 4.079, 24.59], [0.372, 3.706, 13.892], [8.366, 1.274, 24.532], [1.366, 9.334, 24.58], [1.005, 8.483, 16.259], [9.877, 2.967, 16.142], [10.369, 4.872, 19.13], [10.114, 9.009, 22.767], [8.363, 9.331, 24.583], [4.864, 6.522, 24.533], [3.116, 5.229, 24.159], [10.111, 1.232, 22.572], [3.116, -0.022, 24.159], [1.361, 6.523, 24.526], [0.399, 5.866, 16.364], [1.36, 1.275, 24.529], [10.038, 1.337, 20.488], [10.018, 6.475, 20.361], [5.04, -0.008, 20.115], [6.614, -0.02, 24.159], [3.117, 3.76, 22.768], [8.362, 2.644, 23.057], [8.267, 0.104, 20.715], [6.61, 3.76, 22.769], [3.116, 1.232, 22.577], [4.865, 9.33, 24.586], [8.441, 3.844, 18.96], [6.609, 6.483, 22.577], [5.714, 4.693, 15.016], [6.612, 9.011, 22.767], [1.393, 1.989, 20.907], [10.114, 6.482, 22.572], [8.363, 7.895, 23.056], [6.613, 5.228, 24.161], [3.106, 1.785, 16.77], [1.824, 3.235, 17.19], [8.57, 9.248, 19.261], [7.756, 4.36, 17.156], [6.24, 3.335, 16.279], [1.367, 4.081, 24.582], [3.115, 6.483, 22.575], [4.868, 1.273, 24.535], [5.137, 1.599, 15.387], [8.366, 6.52, 24.527], [1.53, 5.024, 17.797], [6.58, 6.715, 20.462], [10.115, 3.758, 22.768], [4.864, 7.892, 23.058], [1.366, 2.644, 23.055], [10.115, 5.229, 24.156], [5.25, 5.42, 19.835], [6.626, 1.273, 20.36], [2.818, 4.891, 19.511], [4.863, 2.642, 23.059], [6.613, 1.234, 22.575], [9.915, 7.729, 18.825], [3.954, 10.38, 17.267], [3.298, 1.937, 18.899], [9.676, 3.166, 12.016], [6.972, 0.1, 18.545], [4.545, 3.326, 17.278], [9.772, 1.191, 16.588], [6.906, 8.0, 18.837], [5.034, 7.297, 15.445], [0.802, 0.349, 13.13], [6.527, 2.865, 19.03], [8.369, 4.734, 12.999], [3.907, 5.919, 14.903], [5.383, 9.333, 18.109], [1.236, 9.064, 18.199], [9.267, 4.894, 15.047], [7.539, 1.708, 15.893], [3.015, 4.091, 14.482], [9.981, 0.265, 14.933], [1.39, 0.453, 17.402], [1.986, 1.702, 14.992], [8.123, 5.395, 20.2], [4.865, 7.736, 20.984], [7.269, 8.25, 14.527]]}, "run_times": ["melt and quench of 2 cells with the learned potential PET-MAD, 64 runs (168 atoms): 3,967 to 7,503 s each on 4 vCPUs (AMD EPYC).", "r²SCAN relaxation, 128 runs (168 atoms): 435 to 2,648 s each on 16 vCPUs (AMD EPYC, Intel Xeon).", "HSE06 single point, 4 runs (168 atoms): 721 to 2,052 s each on 16 vCPUs (AMD EPYC, Intel Xeon)."]}